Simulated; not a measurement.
{"formula": "SrAcNiO4", "space_group": "I4mm", "property": "magnetic ground state among collinear orders", "method": {"name": "r²SCAN+U (U = 2.4 eV on Ni)", "program": "dft", "known_error": "On oxides and halides with a U in our tests, it told rightly whether a magnet has a net moment or is an antiferromagnet in 158 of 184, missed measured ordered moments by 0.3 μB on average, and gave an order to 10 of 11 that really have none."}, "notes": ["The moments are spins alone, and a site's is that within a sphere whose radius is about 0.4 of its atom's shortest bond.", "A label such as O1 counts that element's sites, in the structure's order.", "The values with spin–orbit coupling rest on a further run, with no atom moved and the spins started along c. All the others leave it out.", "The polarisation is averaged over about 0.1 eV."], "caution": "Some of these results are doubtful; see the notes after them.", "values": {"magnetic_order": "ferromagnetic", "kind_of_order_is_decided_in_this_method": false, "net_moment_μB_per_formula_unit": 1.0, "magnetisation_T": 0.12, "site_moments_μB": {"Ni": 1.22, "O1": -0.05, "O2": -0.06, "O3": -0.08}, "spin_polarisation_at_fermi_level_percent": 100, "whole_band_gap_of_the_insulating_spin_eV": 2.5, "with_spin_orbit": {"sizes_of_spin_moments_μB": {"Ni": 1.22}, "net_spin_moment_μB_per_formula_unit": 1.0}, "without_it_on_the_same_k_points": {"sizes_of_spin_moments_μB": {"Ni": 1.22}, "net_spin_moment_μB_per_formula_unit": 1.0}, "list_of_orders": [{"order": "parallel spins", "energy_meV_per_magnetic_atom": 0}, {"order": "spins opposed in none of the Ni–Ni pairs at 3.88 Å and all at 6.89 Å", "energy_meV_per_magnetic_atom": 8.9}, {"order": "spins opposed in 1/4 of the Ni–Ni pairs at 3.88 Å and 1/4 at 6.89 Å", "energy_meV_per_magnetic_atom": 32}, {"order": "spins opposed in half of the Ni–Ni pairs at 3.88 Å and half at 6.89 Å", "energy_meV_per_magnetic_atom": 164}, {"order": "spins opposed in all of the Ni–Ni pairs at 3.88 Å and half at 6.89 Å", "energy_meV_per_magnetic_atom": 351}]}, "structure": {"cell": {"a": 3.88, "c": 12.662}, "sites": [["Sr", "2a", 0, 0, 0], ["Ni", "2a", 0, 0, 0.3682], ["Ac", "2a", 0, 0, 0.722], ["O", "2a", 0, 0, 0.2004], ["O", "2a", 0, 0, 0.5268], ["O", "4b", 0, 0.5, 0.3609]], "relaxed_in": "r²SCAN+U (U = 2.4 eV on Ni)", "starting_structure": "a calculated one from the Alexandria database"}, "ground_state": {"method": "r²SCAN+U", "program": "dft", "energy_above_hull_meV_per_atom": 0}, "notes_on_the_results": {"notes": ["By their coarse meshes of k-points, the list's energies can be several meV off.", "The magnetic order is undecided, since the lowest states are too close to rank with confidence. One of them has opposed spins and no net moment, and the values are for another. The pairs that O bridges at over 140° are Ni–O–Ni at 3.88 Å (175°).", "This is the lowest state found from six collinear starts. The list's distances and energies, per Ni, are from rougher runs with fewer k-points, on the structure relaxed from parallel spins. With the two compared states relaxed and with the full k-points, the best other state lies 2.6 meV per Ni higher. The list leaves out the state without moments, which lies at +563.", "The Ni ions lie on a symmetry axis and, by a rough count from the net moment, may have their d level partly filled, and no run started from a Jahn–Teller distortion that alternates from ion to ion. So r²SCAN+U could have missed a gap that needs such a distortion, or an order of the orbitals or charges.", "The electrons with a U may settle in several states, and this is the lowest that a search found in this cell.", "It is a half-metal, with its gap in the minority spin.", "The crystal comes out as a metal with its U, which suits insulators: a U favours moments, and an order of charges or orbitals that would open a gap can be missed."]}}